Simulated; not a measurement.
{"step": "SiBr3Cl* → SiBr3* + Cl*", "face": "tetragonal MoSi₂(112)", "about": "Part of a network of reactions for the thermal atomic layer deposition of MoSi2 on itself. The slab was cut from the crystal at rev-vdW-DF2's lattice (a = 3.215, c = 7.867 Å), and is 8.3 Å thick, with its lowest 57% of atoms held and Si outermost. In rev-vdW-DF2 it had the lowest surface energy of 19 endings of 9 low-index faces that aren't polar, each in its smallest cell, at chemical potentials midway between those of the film's equilibria with its two neighbouring solids. In rev-vdW-DF2's tests of this slab with Cl, CO and an adatom, a finer k-mesh than the energies' moved an energy of adsorption by up to 0.02 eV (1.8%), a wider cell (where the site was the same) by 0.03 eV (2.3%), and more held layers by 0.09 eV (7.4%), where the percentages are of those energies' mean size. Its outer atoms shift off their symmetric places, in patterns that lie within 0.02 eV a cell of one another. The film is taken to be this form of the crystal, though it may grow in another, or be amorphous.", "method": "Plane-wave PAW DFT in our DFT code. rev-vdW-DF2 made the structures and vibrations, from starts that learned potentials proposed, and r²SCAN+rVV10, optB88-vdW and RPBE are single points on those structures. optB88-vdW is close kin to rev-vdW-DF2, so their agreement shows little, and RPBE has no dispersion, so it binds large fragments too weakly. A star marks what is adsorbed. Each fragment is alone in its cell on a clean face, where a film that grows is crowded and rough. Energies are electronic, with no zero-point energy unless they say so. The slab is Mo24Si60, with its lowest 48 atoms held, in a cell of 1.24 nm² by 27.5 Å, with a dipole correction. Its k-mesh is 2×2 shifted for structures and 3×3 for energies, which are extrapolated from a Gaussian smearing of 0.2 eV. Each energy had a search for lower electronic states. rev-vdW-DF2's also tested for a magnet, and the other methods have spin only where it found one. Wavenumbers are with the slab held still, so by the reduced mass the stretch of a bond to one of its atoms is too low, by up to about half where that atom is much the lighter. Reactants and products are each at their lowest found, and apart, from runs that aren't among those timed here. For a metal complex that any cycle doses, a whole silane, H2, O2, O3 and N2O, that is only among the forms in which it lands from the gas. Free molecules and solids were relaxed in rev-vdW-DF2 too, in cells and meshes of their own, and each method has one cutoff for them and the slab. Atoms count as bonded within 1.22 times the sum of their covalent radii plus 0.1 Å, and hollows of different stacking aren't told apart.", "search": "The learned potential PET-MAD began 18 scans and 40 guesses with the bonds half made, and refined the lowest, which it also tried at 24 other places. Another learned potential climbed from 32 copies of the lowest tops. DFT tried 4 of the lowest paths, and a lower one may exist. Moves between sites and conformers are taken to be faster than the step. One calculator jumped between all these structures, which is the likely cause of any warning on its trajectory's energy.", "known_errors": ["Against 15 barriers of small molecules on Ru, Rh, Ir and NiAl, derived from measurements (three are those of functionals that match molecular beams, one of them RPBE), the mean absolute error was 0.41 eV (46% of the mean size) in rev-vdW-DF2, 0.50 (55%) in r²SCAN+rVV10, 0.35 (39%) in optB88-vdW and 0.16 (18%) in RPBE. On average rev-vdW-DF2 put the 7 from the gas 0.56 eV (77%) too low, the 5 splittings on the surface 0.29 eV (31%) too low and the 3 recombinations 0.28 eV (22%) too high. In rev-vdW-DF2, 29 differences between them of over 0.2 eV (0.87 on average) were 58% off, and 86% had the right sign. So rev-vdW-DF2 missed our pass mark (0.2 eV and 25%, with differences under 50% off and 85% right in sign). RPBE met it. Trends between faces are barely tested. No measured case had a halogen, a precursor or a large ligand, or was on Mo or a silicide.", "A random 162 steps were searched again on PET-MAD alone, about three times as hard and from another seed. In rev-vdW-DF2 its top was over 0.1 eV lower (about 14% of a typical barrier) in 24, and that much higher in 11. Only 10 of the lower ones were converged saddles that lead to the products, and those were at most 0.5 eV lower.", "As a test of the program alone, VASP made r²SCAN+rVV10 single points on the same structures for 1099 steps of smaller fragments without spin. Its barriers differed from our DFT code's by a mean 0.004 eV (0.6% of their mean size), and by at most 0.03."], "outcome": "The top is a saddle that was converged on DFT's forces, with a negative curvature along its mode. DFT relaxations from its two sides gave the structures before and after it. Those could stop at 0.05 eV/Å, so either may be a shelf and no true minimum.", "top_above_the_reactants_eV": {"rev-vdW-DF2": 0.6, "r²SCAN+rVV10": 0.86, "optB88-vdW": 0.61, "RPBE": 0.71, "range": "0.26 eV, 37% of their mean size (0.26 eV without RPBE)"}, "top_above_the_free_molecule_eV": {"rev-vdW-DF2": 0.07, "r²SCAN+rVV10": 0.31, "optB88-vdW": -0.03, "RPBE": 0.97, "range": "1.00 eV, 290% of their mean size (0.34 eV without RPBE)", "signs": "too near zero to tell"}, "reaction_energy_eV": {"rev-vdW-DF2": -1.52, "r²SCAN+rVV10": -1.62, "optB88-vdW": -1.54, "RPBE": -1.46, "range": "0.16 eV, 10% of their mean size (0.10 eV without RPBE)", "signs": "agree"}, "rates": {"about": "By transition-state theory, at kT/h over the highest in free energy of the top and the two sides, with no tunnelling, diffusion or count of equivalent paths. Where two fragments meet, a constant is per site, and is to be multiplied by both coverages. The adsorbate's atoms vibrate harmonically on a rigid slab, with imaginary modes and those under 50 cm⁻¹ raised to that, which understates the entropy of what is loosely bound.", "°C": [200, 300, 400], "forward": {"rev-vdW-DF2_zero_point_change_to_the_top_eV": -0.05, "rev-vdW-DF2_prefactor_over_the_top_at_300_°C_per_s": "1.9e+13", "log10_rate_constant_per_s": {"rev-vdW-DF2": [7.3, 8.4, 9.2], "r²SCAN+rVV10": [4.6, 6.2, 7.3], "optB88-vdW": [7.2, 8.3, 9.1], "RPBE": [6.2, 7.5, 8.4], "range": [2.7, 2.2, 1.9], "range_without_RPBE": [2.7, 2.2, 1.9]}}, "backward": {"rev-vdW-DF2_zero_point_change_to_the_top_eV": -0.04, "rev-vdW-DF2_prefactor_over_the_top_at_300_°C_per_s": "1.4e+13", "log10_rate_constant_per_s": {"rev-vdW-DF2": [-9.2, -5.2, -2.5], "r²SCAN+rVV10": [-12.9, -8.3, -5.1], "optB88-vdW": [-9.4, -5.4, -2.6], "RPBE": [-9.6, -5.6, -2.8], "range": [3.7, 3.1, 2.6], "range_without_RPBE": [3.7, 3.1, 2.6]}}, "from_the_gas": {"about": "Of an ideal gas that is trapped at every collision, and then either leaves or takes this step, on 15 sites a nm².", "collisions_per_site_and_s_at_10_Pa": [4600.0, 4200.0, 3900.0], "log10_chance_per_collision": {"rev-vdW-DF2": [-4.7, -4.3, -4.1], "r²SCAN+rVV10": [-7.2, -6.4, -5.8], "optB88-vdW": [-3.6, -3.5, -3.3], "RPBE": [-14.2, -12.2, -10.8], "range": [10.6, 8.7, 7.5], "range_without_RPBE": [3.6, 2.9, 2.5]}}}, "in_rev-vdW-DF2": {"apart": {"SiBr3Cl*": "no bond to the slab", "SiBr3*": "Si to 1 Si", "Cl*": "Cl to 1 Si"}, "along_the_path": {"before": {"eV_against_the_top_on_the_structures_mesh": -0.61, "parting_Cl1–Si2_Å": 2.05, "bonded": "no bond to the slab"}, "top": {"eV_against_the_top_on_the_structures_mesh": 0.0, "parting_Cl1–Si2_Å": 2.35, "bonded": "Cl to 1 Si; Br to 1 Si"}, "after": {"eV_against_the_top_on_the_structures_mesh": -1.23, "parting_Cl1–Si2_Å": 6.04, "bonded": "Cl to 1 Si; Br to 1 Si (×2)"}}, "at_the_top": {"bonds_to_the_slab_Å": {"Cl1–Si(s)": [2.44], "Br5–Si(s)": [2.64]}, "own_bonds_Å": {"Cl1–Si2": 2.35, "Si2–Br3": 2.27, "Si2–Br4": 2.28, "Si2–Br5": 2.41}, "bader_charge_e": -0.54, "bader_charges_e": {"Cl1": -0.61, "Si2": 1.73, "Br3": -0.61, "Br4": -0.56, "Br5": -0.5}, "work_function_eV": {"clean": 4.58, "with_it": 4.92}, "largest_move_of_a_slab_atom_Å": 0.08, "wavenumbers_cm-1": "165i 15 18 28 33 38 56 65 96 112 115 150 272 357 397", "structure_Å": "Cl1 0.00 0.00 2.41; Si2 -1.89 0.60 3.66; Br3 -3.52 -0.74 2.83; Br4 -2.22 0.83 5.91; Br5 -2.33 2.73 2.63; Si(s) 0.57 -0.35 0.06; Si(s) -2.61 2.83 0.00"}}, "notes": ["SiBr3Cl* is taken as it lands from the gas, with no full bond from its Si to the slab. A form with one may be much lower, and may be the one in which it lands on another face.", "In RPBE the reactant lies above the free molecule at this structure, so that method's rates here mean little."], "run_times": ["a search for a fragment's poses with the learned potential PET-MAD (89 atoms): 658 s on 16 vCPUs (AMD EPYC).", "a search for a step's saddles with the learned potential PET-MAD (89 atoms): 2,496 s on 16 vCPUs (AMD EPYC).", "rev-vdW-DF2 search for a saddle and its ends in our DFT code, with the learned potential PET-MAD choosing the steps, 2 runs (89 atoms): 565 to 1,268 s each on 16 vCPUs (AMD EPYC).", "rev-vdW-DF2 relaxation of a slab in our DFT code (84 atoms): 23 s on 16 vCPUs (AMD EPYC).", "rev-vdW-DF2 single point on a slab in our DFT code, with a search for lower electronic states, 3 runs (84 to 89 atoms): 18 to 346 s each on 16 vCPUs (AMD EPYC).", "r²SCAN+rVV10 single point on a slab in our DFT code, with a search for lower electronic states, 2 runs (84 to 89 atoms): 123 to 176 s each on 16 vCPUs (AMD EPYC).", "optB88-vdW single point on a slab in our DFT code, with a search for lower electronic states, 2 runs (84 to 89 atoms): 34 to 51 s each on 16 vCPUs (AMD EPYC).", "RPBE single point on a slab in our DFT code, with a search for lower electronic states, 2 runs (84 to 89 atoms): 23 to 35 s each on 16 vCPUs (AMD EPYC).", "searches for saddles and their ends with a learned potential, and not DFT (89 atoms): 13 s on one shared H100.", "rev-vdW-DF2 force constants of an adsorbate by finite differences in our DFT code (89 atoms): 490 s on 16 vCPUs (AMD EPYC)."]}